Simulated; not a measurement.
{"subject": "A step of wet etching: the Ge–O bond of Ge(OH)₂F–OGe(OH)₃, attacked in water by H₂O₂, keeping its O–O bond, with 3 further water molecules", "context": "The cluster is a free molecule that stands for one site of GeO₂, with no lattice to hold it. The etchant is met in peroxide baths. Clusters and etchants are crossed systematically, so this needn't be a workable etch, and one step's rate isn't a film's etch rate.", "cluster_smiles": "[OH][Ge]([OH])([OH])[O:2][Ge:1]([OH])([OH])[F]", "etchant_smiles": "[OH:3]O", "numbered_atoms": "1 is the centre, 2 leaves it, and 3 or an atom like it attacks. Protons on N, O, S and halogens are free to move, so the names are of the starting forms.", "total_charge": 0, "method": {"search": "A learned potential (OrbMol-v2), with a correction for the solvent that we fitted to DFT, searched at random for the complexes, intermediates and saddles, with protons passing directly or by way of the other molecules. It kept only paths on which the named etchant breaks the named bond, though a water may bind the centre too, and which leave the cluster's other bonds whole. So an attack by another of the molecules, on another bond or on a capping group may be faster. Most of that search ran on a quicker network that we taught to copy the potential, which then refined the lowest. All structures are closed shells, so no path by way of radicals, or of the solid's own electrons and holes, was searched.", "structures_and_vibrations": "B3LYP-D4 in PySCF, in a C-PCM continuum of water with SMD's radii (but at least 2 Å for metals), then converged the lowest candidates, followed each saddle downhill to both its ends by relaxations in short steps, and gave the vibrations, by differences of its forces. Its basis is def2-SVP on H to F, and def2-TZVP on heavier atoms without the main groups' f functions, with diffuse functions on N, chalcogens and halogens. Every structure, vibration and energy here is from DFT or beyond. ", "energies": "Final energies are single points by PySCF, in the def2-TZVPD basis with density fitting, in SMD's continuum of water at 25 °C, with SMD18's radii for Br and I and at least 2 Å for each metal. Elements past Kr have def2's scalar-relativistic core potentials, and there is no other relativity, no spin–orbit coupling and no counterpoise correction. The second continuum is C-PCM, with 1.2 times the van der Waals radii (1.32 Å for H, and at least 2.4 Å for metals) and no surface tensions. The values in a vacuum are on the same structures. There most ions with two or more negative charges don't bind their last electrons, which only the basis holds in. CCSD(T) is a composite estimate of its basis limit in a vacuum, with ωB97M-V's solvation energy added: Hartree–Fock in quadruple zeta, MP2's correlation extrapolated from triple and quadruple zeta (both by PySCF), and Psi4's DLPNO-CCSD(T) less its local MP2 in triple zeta, with its normal cut-offs, but for a tight one on pairs and looser ones on triples. The bases are jun-cc-pV(n+d)Z for H, B to F and Al to Cl, cc-pwCVnZ for the d block, and aug-cc-pwCVnZ less its highest diffuse shell for the heavier p block, with core potentials from Cu on. The d block's outer cores and the heavier p block's d shells are correlated, and other cores are frozen. On 14 small reactions of ours, the local approximation was 0.014 eV (0.6% of their mean size) from canonical CCSD(T) on average, and at most 0.04 eV (3%), and bound every complex a little too weakly.", "charges_and_bond_orders": "Charges, Wiberg's bond orders (both in intrinsic atomic orbitals) and frontier levels are ωB97M-V's in SMD. Atoms are numbered by their lines in that point's own structure, and angles are in degrees.", "free_energies": "A free energy adds to each method's energy the zero-point and thermal terms of a rigid rotor and harmonic oscillator, with Grimme's free-rotor entropy for soft modes, at 1 mol/L. Each state is the lowest arrangement that was found for it, with no symmetry number or entropy of conformers, so values are for one bond. Changes of conformer and of hydrogen bonds, the moves of protons away from an intermediate's centre or within the reactants' and products' complexes, and a metal's uptake of water are all taken to be fast.", "barriers_and_rates": "The barrier is the largest rise in free energy along the path, from the separate reactants, their complex, or any intermediate that is reached before that rise's top. B3LYP-D4, with estimated thermal terms, judges which minima off the path are so reached. But where such a minimum seemed deep enough to raise the barrier, and its way in lay within about 30 kJ/mol of that top, ωB97M-V at 25 °C settles it for all methods. Every method's barrier is along the path that is lowest by ωB97M-V, which needn't be its own lowest. Rates are Eyring's, with no tunnelling or recrossing. The continuum is that of pure water at 25 °C at every temperature, which is a rough stand-in for a hot or concentrated bath, and its own entropy is counted in the energy. Bringing molecules together costs a gas's entropy here, so a barrier from the separate reactants probably grows too fast with temperature, by roughly 15 kJ/mol in 100 K, and these rates give no reliable activation energy."}, "known_errors": "These calculations missed their check against measurements, in every method. On 31 measured rates of molecules in water, ωB97M-V's barriers are 13 kJ/mol (17%) off on average, which is over a hundredfold in rate. It orders 49 of 53 clearly different pairs of molecules' rates rightly, but its differences are about as far off as the measured ones are large. Against 19 etch rates of Si, Ge and their compounds, each taken as one site's barrier, it's 27 kJ/mol (30%) off, and orders only 16 of 21 clear pairs rightly, so it doesn't predict selectivities. Its 22 activation energies are 30 kJ/mol (51%) too low on average. No molecule tested an oxidation, fluoride's attack on Si, or any bond of Si or Ge but Si–O, and nothing tested HfO₂, ZrO₂, a low-k film or any III–V compound but AlN. In our own tests, three new searches in place of the one, with an earlier and less thorough way of following them up, moved 102 barriers by 4 kJ/mol (6%) on average, 13 of them by over 10, and by at most 26. Converging and vibrating the structures again in a triple-zeta basis on every atom moved 21 smaller cases' barriers by 1.2 kJ/mol (1.4%) on average, and by at most 4. The forces leave out the grid's response. Adding it, on a finer grid, moved 34 structures' free energies by 0.3 kJ/mol on average (0.4% of a typical barrier), and by at most 3.", "separate_reactants": {"about": "The zero of every level is the cluster alone at 1 mol/L, and the etchant together with its waters at 1 mol/L, each in the continuum.", "cluster": {"centre": "Ge6", "centre's_charge": 1.86, "centre's_neighbours": [{"atoms": "Ge6–O5", "group": "O(Ge), which leaves", "length_ang": 1.763, "bond_order": 0.77, "charge": -0.94, "hydrogen_bonds_accepted": 0}, {"atoms": "Ge6–O7", "group": "OH", "length_ang": 1.755, "bond_order": 0.82, "charge": -0.85, "hydrogen_bonds_accepted": 0, "angle_from_the_leaving_atom": 114}, {"atoms": "Ge6–O8", "group": "OH", "length_ang": 1.757, "bond_order": 0.82, "charge": -0.86, "hydrogen_bonds_accepted": 0, "angle_from_the_leaving_atom": 113}, {"atoms": "Ge6–F9", "group": "F", "length_ang": 1.762, "bond_order": 0.62, "charge": -0.57, "hydrogen_bonds_accepted": 0, "angle_from_the_leaving_atom": 105}], "highest_filled_eV": -11.719, "lowest_empty_eV": 0.201}, "etchant_with_its_waters": {"molecules": "H₂O₂ + 3 H₂O", "highest_filled_eV": -10.452}}, "mechanism": "associative: the centre takes a new group, and the bond breaks afterwards", "lowest_path_found": [{"point": "the reactants' complex", "molecules": "Ge₂H₅O₆F + H₂O₂ + 3 H₂O", "free_energy_at_25_C_kJ_per_mol": {"ωB97M-V": 13.5, "PBE0-D3(BJ)": 6.4, "r²SCAN-D4": 3.1, "LC-ωPBE-D3(BJ)": 16.5, "ωB97M-V in C-PCM": 21.7}, "energy_without_thermal_terms_by_ωB97M-V_kJ_per_mol": -65.7, "centre": "Ge6", "centre's_charge": 1.85, "centre's_neighbours": [{"atoms": "Ge6–O5", "group": "O(Ge), which leaves", "length_ang": 1.758, "bond_order": 0.77, "charge": -0.93, "hydrogen_bonds_accepted": 0}, {"atoms": "Ge6–O7", "group": "OH", "length_ang": 1.765, "bond_order": 0.78, "charge": -0.84, "hydrogen_bonds_accepted": 1, "angle_from_the_leaving_atom": 113}, {"atoms": "Ge6–O8", "group": "OH", "length_ang": 1.751, "bond_order": 0.83, "charge": -0.87, "hydrogen_bonds_accepted": 0, "angle_from_the_leaving_atom": 115}, {"atoms": "Ge6–F9", "group": "F", "length_ang": 1.755, "bond_order": 0.64, "charge": -0.57, "hydrogen_bonds_accepted": 0, "angle_from_the_leaving_atom": 104}]}, {"point": "saddle 1", "what": "Between the two ends of its descents, Ge6–O11 forms and H21 moves from O11 to O14.", "unstable_mode_per_cm": "46i", "that_mode_mostly_changes": ["Ge6–O11"], "free_energy_at_25_C_kJ_per_mol": {"ωB97M-V": 26.4, "PBE0-D3(BJ)": 25.3, "r²SCAN-D4": 19.8, "LC-ωPBE-D3(BJ)": 30.8, "ωB97M-V in C-PCM": 24.2}, "energy_without_thermal_terms_by_ωB97M-V_kJ_per_mol": -44.5, "centre": "Ge6", "centre's_charge": 1.85, "centre's_neighbours": [{"atoms": "Ge6–O5", "group": "O(Ge), which leaves", "length_ang": 1.754, "bond_order": 0.77, "charge": -0.91, "hydrogen_bonds_accepted": 1}, {"atoms": "Ge6–O7", "group": "OH", "length_ang": 1.766, "bond_order": 0.77, "charge": -0.83, "hydrogen_bonds_accepted": 1, "angle_from_the_leaving_atom": 110}, {"atoms": "Ge6–O8", "group": "OH", "length_ang": 1.757, "bond_order": 0.82, "charge": -0.85, "hydrogen_bonds_accepted": 0, "angle_from_the_leaving_atom": 114}, {"atoms": "Ge6–F9", "group": "F", "length_ang": 1.761, "bond_order": 0.62, "charge": -0.57, "hydrogen_bonds_accepted": 0, "angle_from_the_leaving_atom": 107}, {"atoms": "Ge6–O11", "group": "OH(O)", "length_ang": 2.916, "bond_order": 0.06, "charge": -0.44, "hydrogen_bonds_accepted": 0, "angle_from_the_leaving_atom": 72}]}, {"point": "intermediate 1", "what": "an adduct", "molecules": "Ge₂H₆O₈F⁻ + H₃O⁺ + 2 H₂O", "free_energy_at_25_C_kJ_per_mol": {"ωB97M-V": 25.4, "PBE0-D3(BJ)": 21.1, "r²SCAN-D4": 6.3, "LC-ωPBE-D3(BJ)": 28.4, "ωB97M-V in C-PCM": 30.4}, "energy_without_thermal_terms_by_ωB97M-V_kJ_per_mol": -55.6, "centre": "Ge6", "centre's_charge": 1.76, "centre's_neighbours": [{"atoms": "Ge6–O5", "group": "O(Ge), which leaves", "length_ang": 1.798, "bond_order": 0.68, "charge": -0.94, "hydrogen_bonds_accepted": 0}, {"atoms": "Ge6–O7", "group": "OH", "length_ang": 1.815, "bond_order": 0.69, "charge": -0.84, "hydrogen_bonds_accepted": 1, "angle_from_the_leaving_atom": 116}, {"atoms": "Ge6–O8", "group": "OH", "length_ang": 1.795, "bond_order": 0.75, "charge": -0.88, "hydrogen_bonds_accepted": 0, "angle_from_the_leaving_atom": 115}, {"atoms": "Ge6–F9", "group": "F", "length_ang": 1.841, "bond_order": 0.51, "charge": -0.64, "hydrogen_bonds_accepted": 0, "angle_from_the_leaving_atom": 91}, {"atoms": "Ge6–O11", "group": "O(O)", "length_ang": 1.958, "bond_order": 0.47, "charge": -0.49, "hydrogen_bonds_accepted": 1, "angle_from_the_leaving_atom": 96}]}, {"point": "saddle 2", "what": "Between the two ends of its descents, H27 moves from O14 to O5.", "unstable_mode_per_cm": "496i", "that_mode_mostly_changes": ["O5–H27", "O14–H27"], "free_energy_at_25_C_kJ_per_mol": {"ωB97M-V": 31.3, "PBE0-D3(BJ)": 29.7, "r²SCAN-D4": 11.6, "LC-ωPBE-D3(BJ)": 35.3, "ωB97M-V in C-PCM": 31.8}, "energy_without_thermal_terms_by_ωB97M-V_kJ_per_mol": -36.5, "centre": "Ge6", "centre's_charge": 1.76, "centre's_neighbours": [{"atoms": "Ge6–O5", "group": "O(Ge), which leaves", "length_ang": 1.913, "bond_order": 0.49, "charge": -0.85, "hydrogen_bonds_accepted": 1}, {"atoms": "Ge6–O7", "group": "OH", "length_ang": 1.784, "bond_order": 0.76, "charge": -0.87, "hydrogen_bonds_accepted": 0, "angle_from_the_leaving_atom": 95}, {"atoms": "Ge6–O8", "group": "OH", "length_ang": 1.793, "bond_order": 0.73, "charge": -0.86, "hydrogen_bonds_accepted": 0, "angle_from_the_leaving_atom": 88}, {"atoms": "Ge6–F9", "group": "F", "length_ang": 1.852, "bond_order": 0.49, "charge": -0.61, "hydrogen_bonds_accepted": 1, "angle_from_the_leaving_atom": 173}, {"atoms": "Ge6–O11", "group": "O(O)", "length_ang": 1.853, "bond_order": 0.63, "charge": -0.49, "hydrogen_bonds_accepted": 1, "angle_from_the_leaving_atom": 84}], "other_changing_bonds": [{"atoms": "O5–H27", "length_ang": 1.225, "bond_order": 0.4}, {"atoms": "O14–H27", "length_ang": 1.19, "bond_order": 0.43}]}, {"point": "intermediate 2", "what": "an adduct", "molecules": "Ge₂H₇O₈F + 3 H₂O", "free_energy_at_25_C_kJ_per_mol": {"ωB97M-V": 30.5, "PBE0-D3(BJ)": 32.8, "r²SCAN-D4": 17.8, "LC-ωPBE-D3(BJ)": 36.7, "ωB97M-V in C-PCM": 27.4}, "energy_without_thermal_terms_by_ωB97M-V_kJ_per_mol": -42.9, "centre": "Ge6", "centre's_charge": 1.78, "centre's_neighbours": [{"atoms": "Ge6–O5", "group": "OH(Ge), which leaves", "length_ang": 1.958, "bond_order": 0.43, "charge": -0.79, "hydrogen_bonds_accepted": 0}, {"atoms": "Ge6–O7", "group": "OH", "length_ang": 1.791, "bond_order": 0.73, "charge": -0.85, "hydrogen_bonds_accepted": 0, "angle_from_the_leaving_atom": 85}, {"atoms": "Ge6–O8", "group": "OH", "length_ang": 1.8, "bond_order": 0.72, "charge": -0.84, "hydrogen_bonds_accepted": 1, "angle_from_the_leaving_atom": 88}, {"atoms": "Ge6–F9", "group": "F", "length_ang": 1.831, "bond_order": 0.52, "charge": -0.62, "hydrogen_bonds_accepted": 0, "angle_from_the_leaving_atom": 179}, {"atoms": "Ge6–O11", "group": "O(O)", "length_ang": 1.836, "bond_order": 0.68, "charge": -0.51, "hydrogen_bonds_accepted": 0, "angle_from_the_leaving_atom": 94}]}, {"point": "saddle 3", "what": "Between the two ends of its descents, Ge6–O5 breaks.", "unstable_mode_per_cm": "72i", "that_mode_mostly_changes": ["O5–Ge6"], "free_energy_at_25_C_kJ_per_mol": {"ωB97M-V": 37.1, "PBE0-D3(BJ)": 39.9, "r²SCAN-D4": 27.0, "LC-ωPBE-D3(BJ)": 46.2, "ωB97M-V in C-PCM": 34.3}, "energy_without_thermal_terms_by_ωB97M-V_kJ_per_mol": -36.9, "centre": "Ge6", "centre's_charge": 1.8, "centre's_neighbours": [{"atoms": "Ge6–O5", "group": "OH(Ge), which leaves", "length_ang": 2.411, "bond_order": 0.18, "charge": -0.83, "hydrogen_bonds_accepted": 0}, {"atoms": "Ge6–O7", "group": "OH", "length_ang": 1.765, "bond_order": 0.81, "charge": -0.85, "hydrogen_bonds_accepted": 0, "angle_from_the_leaving_atom": 80}, {"atoms": "Ge6–O8", "group": "OH", "length_ang": 1.761, "bond_order": 0.8, "charge": -0.84, "hydrogen_bonds_accepted": 1, "angle_from_the_leaving_atom": 87}, {"atoms": "Ge6–F9", "group": "F", "length_ang": 1.783, "bond_order": 0.59, "charge": -0.6, "hydrogen_bonds_accepted": 0, "angle_from_the_leaving_atom": 175}, {"atoms": "Ge6–O11", "group": "O(O)", "length_ang": 1.823, "bond_order": 0.66, "charge": -0.5, "hydrogen_bonds_accepted": 0, "angle_from_the_leaving_atom": 80}]}, {"point": "the products' complex", "molecules": "GeH₄O₅F⁻ + GeH₄O₄ + H₃O⁺ + H₂O", "free_energy_at_25_C_kJ_per_mol": {"ωB97M-V": 31.1, "PBE0-D3(BJ)": 27.0, "r²SCAN-D4": 11.3, "LC-ωPBE-D3(BJ)": 33.0, "ωB97M-V in C-PCM": 37.7}, "energy_without_thermal_terms_by_ωB97M-V_kJ_per_mol": -44.5, "centre": "Ge6", "centre's_charge": 1.77, "centre's_neighbours": [{"atoms": "Ge6–O5", "group": "OH(Ge), which leaves", "length_ang": 3.856, "bond_order": 0, "charge": -0.85, "hydrogen_bonds_accepted": 1}, {"atoms": "Ge6–O7", "group": "OH", "length_ang": 1.795, "bond_order": 0.75, "charge": -0.88, "hydrogen_bonds_accepted": 0}, {"atoms": "Ge6–O8", "group": "OH", "length_ang": 1.809, "bond_order": 0.69, "charge": -0.84, "hydrogen_bonds_accepted": 1}, {"atoms": "Ge6–F9", "group": "F", "length_ang": 1.849, "bond_order": 0.5, "charge": -0.64, "hydrogen_bonds_accepted": 0}, {"atoms": "Ge6–O10", "group": "O(O)", "length_ang": 1.936, "bond_order": 0.48, "charge": -0.49, "hydrogen_bonds_accepted": 1}, {"atoms": "Ge6–O12", "group": "OH", "length_ang": 1.812, "bond_order": 0.69, "charge": -0.84, "hydrogen_bonds_accepted": 1}]}], "barrier": {"at_25_C_kJ_per_mol": {"ωB97M-V": 37.1, "PBE0-D3(BJ)": 39.9, "r²SCAN-D4": 27.0, "LC-ωPBE-D3(BJ)": 46.2, "ωB97M-V in C-PCM": 37.7}, "range_over_the_methods_kJ_per_mol": 19.2, "that_range_as_percent_of_ωB97M-V's_barrier": 52, "by_ωB97M-V_it_runs": "from the separate reactants to saddle 3", "its_parts_by_ωB97M-V_kJ_per_mol": {"energy_in_a_vacuum": -77.6, "the_continuum": 40.7, "zero_point_energy": 11.1, "thermal_enthalpy": -5.5, "minus_T_times_entropy": 68.4}, "the_same_rise_by_the_structures'_B3LYP-D4_kJ_per_mol": 27.1}, "rates": [{"celsius": 25, "barrier_by_ωB97M-V_kJ_per_mol": 37.1, "log10_of_the_rate_per_second_with_1_mol_per_L_of_etchant": {"ωB97M-V": 6.3, "PBE0-D3(BJ)": 5.8, "r²SCAN-D4": 8.1, "LC-ωPBE-D3(BJ)": 4.7, "ωB97M-V in C-PCM": 6.2}, "log10_of_the_dilute_rate_constant_from_the_separate_reactants_by_ωB97M-V_L_per_mol_s": 6.3}, {"celsius": 80, "barrier_by_ωB97M-V_kJ_per_mol": 49.8, "log10_of_the_rate_per_second_with_1_mol_per_L_of_etchant": {"ωB97M-V": 5.5, "PBE0-D3(BJ)": 5.1, "r²SCAN-D4": 7.0, "LC-ωPBE-D3(BJ)": 4.2, "ωB97M-V in C-PCM": 5.4}}], "net_reaction": {"about": "That bond's reaction with the neutral reagent, between separate molecules in the continuum with no explicit water, each at 1 mol/L but for water, which is pure. Against eight measured equilibria, ωB97M-V's net reactions are 28 kJ/mol (109%) too favourable for the four in which HF replaces a borate's OH, and 6 (47%) off on average for the rest.", "smiles": "OO + [OH][Ge]([OH])([OH])[O][Ge]([OH])([OH])[F] >> O[O][Ge]([OH])([OH])[F] + [OH][Ge]([OH])([OH])[OH]", "free_energy_at_25_C_kJ_per_mol": {"ωB97M-V": 18.6, "PBE0-D3(BJ)": 19.3, "r²SCAN-D4": 14.7, "LC-ωPBE-D3(BJ)": 21.2, "CCSD(T)": 17.9, "ωB97M-V in C-PCM": 21.1}, "energy_without_thermal_terms_by_ωB97M-V_kJ_per_mol": 26.9}, "starts_in_the_search": 10442, "series": ["Ge–OGe(OH)₃, with OH or F on the centre, in which what changes is the number of F groups on the centre", "M(OH)₂F–OM(OH)₃, in which what changes is the element M", "Ge(OH)₂F–OGe(OH)₃ with each etchant"], "structures_ang": {"the separate cluster": ["O -2.410 1.305 -0.679", "Ge -1.306 -0.068 -0.592", "O -0.067 -0.122 -1.870", "O -2.425 -1.432 -0.581", "O -0.328 -0.014 0.893", "Ge 1.420 -0.053 1.120", "O 2.001 1.114 2.296", "O 2.321 0.179 -0.370", "F 1.769 -1.657 1.758", "H -1.946 2.159 -0.701", "H -0.418 -0.167 -2.775", "H -1.972 -2.291 -0.551", "H 1.644 0.965 3.189", "H 1.718 0.082 -1.139"], "the reactants' complex": ["O -1.123 -0.275 2.537", "Ge -0.904 -0.977 0.916", "O -1.557 0.063 -0.367", "O -1.633 -2.569 0.797", "O 0.862 -1.146 0.777", "Ge 2.131 -0.091 0.171", "O 1.724 0.642 -1.382", "O 2.695 1.107 1.317", "F 3.508 -1.152 -0.068", "O -0.664 2.599 -0.015", "O 0.400 3.014 -0.890", "O -0.204 -0.838 -2.571", "O 0.407 2.079 2.402", "O -0.986 -3.407 -1.701", "H -2.056 -0.124 2.766", "H -1.241 1.003 -0.284", "H -1.459 -2.952 -0.109", "H 1.097 0.075 -1.912", "H 1.923 1.525 1.786", "H -0.234 2.538 0.883", "H 0.857 2.162 -1.113", "H -0.492 -0.559 -3.454", "H -0.149 1.304 2.648", "H 0.381 2.689 3.155", "H -0.851 -0.446 -1.936", "H -1.741 -3.698 -2.235", "H -0.690 -2.565 -2.117"], "saddle 1": ["O -0.618 1.778 -1.760", "Ge -0.816 1.898 -0.022", "O 0.623 2.450 0.871", "O -2.189 2.995 0.173", "O -1.081 0.321 0.762", "Ge -2.055 -1.100 0.429", "O -1.496 -1.881 -1.053", "O -2.311 -2.129 1.829", "F -3.687 -0.523 0.102", "O 0.825 -0.900 2.371", "O 0.517 -1.987 1.476", "O 0.452 -0.596 -2.451", "O 3.035 1.070 0.567", "O 2.217 -1.353 -0.436", "H -0.170 0.937 -2.050", "H 2.198 1.578 0.660", "H -2.339 3.254 1.097", "H -1.942 -2.724 -1.244", "H -1.453 -2.499 2.110", "H 0.251 -0.188 2.009", "H 1.157 -1.818 0.712", "H 0.550 -0.802 -3.393", "H -0.281 -1.163 -2.118", "H 2.559 -0.488 -0.099", "H 3.573 1.585 -0.053", "H 1.678 -1.112 -1.221", "H 0.803 3.395 0.733"], "intermediate 1": ["O 0.021 1.747 -1.552", "Ge -0.528 1.839 0.115", "O 0.878 1.600 1.222", "O -1.141 3.492 0.282", "O -1.784 0.686 0.527", "Ge -1.869 -1.098 0.738", "O -1.638 -2.095 -0.761", "O -2.172 -1.656 2.417", "F -3.687 -1.088 0.447", "O 0.565 -0.938 2.218", "O 0.056 -1.385 0.946", "O -0.010 -0.809 -2.509", "O 1.864 -1.308 -0.789", "O 3.150 0.800 -0.105", "H -0.019 0.834 -1.935", "H 0.967 2.312 1.879", "H -1.429 3.696 1.188", "H -2.506 -2.274 -1.159", "H -1.328 -1.662 2.901", "H 0.758 0.016 2.037", "H 2.413 1.232 0.389", "H -0.684 -1.323 -1.991", "H -0.099 -1.067 -3.439", "H 1.143 -1.362 -0.032", "H 2.421 -0.466 -0.590", "H 1.303 -1.124 -1.607", "H 3.357 1.401 -0.838"], "saddle 2": ["O 0.650 1.180 -2.658", "Ge 0.408 -0.377 -1.854", "O -1.270 -0.932 -1.921", "O 1.459 -1.514 -2.702", "O 0.930 -0.157 -0.141", "Ge 0.839 -1.503 1.216", "O 2.396 -1.060 1.966", "O 0.774 -2.730 -0.090", "F 0.533 -2.772 2.529", "O -1.313 -1.025 2.996", "O -0.662 -0.574 1.783", "O -0.955 2.759 -0.935", "O -2.376 0.641 0.028", "O 1.084 2.144 0.567", "H 0.090 1.865 -2.229", "H -1.823 -0.411 -1.286", "H 1.535 -2.327 -2.168", "H 2.846 -0.375 1.446", "H 0.581 -3.617 0.253", "H -0.870 -1.884 3.174", "H -1.605 2.097 -0.588", "H -1.836 0.229 0.746", "H 0.332 2.558 0.034", "H -3.295 0.626 0.334", "H -1.413 3.612 -0.976", "H 1.910 2.543 0.245", "H 1.050 1.003 0.234"], "intermediate 2": ["O 0.391 1.114 -2.581", "Ge 0.198 -0.459 -1.811", "O -1.462 -1.055 -1.799", "O 1.272 -1.568 -2.655", "O 0.758 -0.247 -0.086", "Ge 0.680 -1.609 1.318", "O 0.664 -2.777 -0.040", "O -0.816 -0.803 1.910", "F 0.609 -2.898 2.617", "O 3.087 -0.176 1.355", "O 2.267 -1.100 2.088", "O -1.224 2.628 -0.904", "O -2.517 0.469 0.195", "O 0.944 2.170 0.648", "H -0.193 1.775 -2.133", "H -1.997 -0.547 -1.135", "H 1.373 -2.377 -2.119", "H 0.539 -3.689 0.269", "H -1.172 -1.259 2.690", "H 2.790 0.690 1.691", "H -1.764 3.419 -1.052", "H -3.434 0.434 0.506", "H 1.736 2.591 0.279", "H -1.965 0.047 0.901", "H -1.819 1.946 -0.506", "H 0.183 2.542 0.135", "H 0.871 0.739 0.221"], "saddle 3": ["O -1.629 1.369 2.764", "Ge -1.436 1.361 1.003", "O -0.188 2.499 0.431", "O -3.030 1.849 0.432", "O -1.011 -0.275 0.411", "Ge -0.566 -0.480 -1.950", "O -1.617 -1.878 -1.714", "O 1.148 -0.498 -1.543", "F -0.379 -0.684 -3.712", "O -0.530 2.181 -2.270", "O -1.447 1.116 -1.916", "O 0.979 -1.351 1.812", "O 1.936 -2.864 -0.223", "O 1.996 0.901 0.628", "H -0.796 1.208 3.236", "H 0.702 2.072 0.537", "H -3.055 1.809 -0.541", "H -1.895 -1.925 -0.783", "H 1.414 0.063 -0.767", "H -0.285 2.506 -1.364", "H 0.855 -1.765 2.679", "H 1.379 -3.613 -0.487", "H 1.812 0.183 1.275", "H 1.680 -2.132 -0.826", "H 1.343 -2.045 1.204", "H 2.938 1.116 0.705", "H -0.318 -0.724 0.980"], "the products' complex": ["O 0.335 1.467 2.451", "Ge 0.776 -0.231 2.299", "O -0.676 -1.288 2.193", "O 1.707 -0.574 3.764", "O 1.715 -0.634 0.853", "Ge -0.362 1.863 -1.226", "O -1.001 2.589 -2.739", "O -1.300 1.901 0.320", "F 0.451 3.447 -0.729", "O -1.269 0.207 -1.656", "O -0.830 -0.333 -2.920", "O 1.235 1.006 -1.223", "O 1.009 -2.910 -0.521", "O -1.321 -1.886 -0.255", "H -0.278 1.720 1.712", "H -1.336 -1.122 2.887", "H 2.006 -1.497 3.811", "H -0.697 3.507 -2.817", "H -1.964 1.194 0.371", "H 1.523 -0.015 0.091", "H -1.212 -1.637 0.718", "H 1.953 1.657 -1.156", "H 1.420 -2.163 -0.021", "H -0.439 -2.367 -0.473", "H -1.532 -0.033 -3.525", "H -1.309 -0.995 -0.797", "H 1.397 -2.873 -1.410"]}, "run_times": ["search by a learned potential (OrbMol-v2) plus a model of solvation (27 atoms): 545 s on 32 vCPUs (Intel Xeon).", "convergence of saddles, with the descents to their ends, by B3LYP-D4 in C-PCM water, in PySCF, 3 runs (27 atoms): 699 to 1,016 s each on 16 vCPUs (AMD EPYC).", "relaxation of the lowest candidates by B3LYP-D4 in C-PCM water, in PySCF, 4 runs (27 atoms): 522 to 569 s each on 16 vCPUs (AMD EPYC, Intel Xeon).", "vibrations by B3LYP-D4 in C-PCM water, in PySCF, 7 runs (27 atoms): 692 to 1,165 s each on 32 vCPUs (AMD EPYC, Intel Xeon).", "search by a learned potential (OrbMol-v2) plus a model of solvation, 2 runs (13 to 14 atoms): 119 to 121 s each on 16 vCPUs (AMD EPYC).", "relaxation of the lowest candidates by B3LYP-D4 in C-PCM water, in PySCF (14 atoms): 239 s on 8 vCPUs (AMD EPYC).", "vibrations by B3LYP-D4 in C-PCM water, in PySCF (14 atoms): 208 s on 16 vCPUs (AMD EPYC).", "relaxation of the lowest candidates by B3LYP-D4 in C-PCM water, in PySCF, 4 runs (4 to 13 atoms): 19 to 130 s each on 4 vCPUs (AMD EPYC, Intel Xeon).", "vibrations by B3LYP-D4 in C-PCM water, in PySCF, 4 runs (4 to 13 atoms): 13 to 184 s each on 4 vCPUs (AMD EPYC, Intel Xeon).", "search by a learned potential (OrbMol-v2) plus a model of solvation, 3 runs (4 to 9 atoms): 60 to 198 s each on 4 vCPUs (AMD EPYC, Intel Xeon).", "def2-TZVPD single points in PySCF, in four functionals in SMD water, and in ωB97M-V also in C-PCM and a vacuum, 7 runs (27 atoms): 686 to 949 s each on 8 vCPUs (AMD EPYC, Intel Xeon).", "def2-TZVPD single points in PySCF, in four functionals in SMD water, and in ωB97M-V also in C-PCM and a vacuum, 5 runs (4 to 14 atoms): 22 to 388 s each on 4 vCPUs (AMD EPYC, Intel Xeon)."]}